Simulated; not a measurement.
{"formula": "Cs2Tb6N2Te7", "space_group": "C2/m", "property": "electric field gradients and quadrupole couplings", "method": {"name": "r²SCAN+rVV10", "program": "our DFT code", "known_error": "In our tests on 74 crystals, 83 quadrupole couplings of various elements lay typically 10% from the measured ones, and within 25% four times in five, though small ones can be far off."}, "notes": ["The gradients are for atoms at rest. Vzz is the tensor's principal value of largest size. A coupling is the size of eQVzz/h, for the isotope's tabulated quadrupole moment Q (Stone, IAEA, INDC(NDS)-0833, 2021). A site's number counts its element's sites in the structure's order.", "Spin–orbit coupling is left out, which can move the gradients at and beside Te. In our tests it moved some heavy elements' by next to nothing, and Bi's in Bi₂Se₃ by over half.", "Any hyperfine field from the 4f moments of Tb is left out.", "The remaining notes are on the crystal's structure and ground state.", "Tb is calculated as trivalent, with its 4f electrons held in the core, so their moment and levels are left out. Its PAW file is pslibrary's, regenerated with an added f projector that was set by agreement with VASP.", "Without spin–orbit coupling, a narrow gap in r²SCAN+rVV10 of a compound of Sb, Te, Hg or Tl can be too wide as well as too narrow.", "With spin–orbit coupling a gap in r²SCAN+rVV10 is usually too narrow, so it needn't be nearer the real one than the gap without.", "The ground state's values with spin–orbit coupling are our DFT code's without it, plus the changes that VASP finds in r²SCAN, since our DFT code can't add it with our PAW files that hold 4f electrons in the core."], "caution": "Some of these results are doubtful; see the notes after them.", "values": {"sites": {"Cs": {"Vzz_1e21_V_per_m2": 6.77, "asymmetry": 0.29, "isotope": "133Cs", "quadrupole_coupling_size_MHz": 0.561, "highest_NQR_line_MHz": 0.119}, "Tb1": {"Vzz_1e21_V_per_m2": null}, "Tb2": {"Vzz_1e21_V_per_m2": null}, "Tb3": {"Vzz_1e21_V_per_m2": null}, "N": {"Vzz_1e21_V_per_m2": 1.66, "asymmetry": 0.86, "Vzz_axis": "along b", "isotope": "14N", "quadrupole_coupling_size_MHz": 0.823, "highest_NQR_line_MHz": 0.795}, "Te1": {"Vzz_1e21_V_per_m2": -9.35, "asymmetry": 0.32}, "Te2": {"Vzz_1e21_V_per_m2": 2.87, "asymmetry": 0.87}, "Te3": {"Vzz_1e21_V_per_m2": -7.66, "asymmetry": 0.66}, "Te4": {"Vzz_1e21_V_per_m2": -8.78, "asymmetry": 0.49}}}, "structure": {"cell": {"a": 23.922, "b": 4.199, "c": 11.375, "beta": 103.63}, "sites": [["Cs", "4i", 0.0658, 0, 0.6979], ["Tb", "4i", 0.1649, 0, 0.3902], ["Tb", "4i", 0.2155, 0, 0.1298], ["Tb", "4i", 0.4094, 0, 0.863], ["N", "4i", 0.1373, 0, 0.1945], ["Te", "2a", 0, 0, 0], ["Te", "4i", 0.2402, 0, 0.6621], ["Te", "4i", 0.3362, 0, 0.0585], ["Te", "4i", 0.4245, 0, 0.5944]], "relaxed_in": "r²SCAN+rVV10", "starting_structure": "a calculated one from the Materials Project"}, "ground_state": {"method": "r²SCAN+rVV10", "program": "our DFT code", "energy_above_hull_meV_per_atom": 0, "magnetic_order_without_4f_moments": "none"}, "notes_on_the_results": {"notes": ["In 10²¹ V/m², Vzz comes out as −19.4 (asymmetry 0.20) at Tb1, −21.1 (asymmetry 0.21) at Tb2 and −24.0 (asymmetry 0.34) at Tb3. That isn't given as a value, since the 4f electrons are frozen as a round shell, which leaves out their own gradient.", "By Löwdin's projections, N's p orbital along the axis of Vzz holds 1.37 electrons, and the two across it 1.40 each on average. These counts move charge from anions to cations, so they compare only between sites with like neighbours, and to about 0.03 electron. In our tests an imbalance of under 0.2 electron followed the gradient poorly.", "Where the asymmetry is near 1, Vzz's sign and axis say little.", "The remaining notes are on the crystal's structure and ground state.", "The ground state's band edges weren't searched for again with spin–orbit coupling, so its gap with that may be too wide."]}, "run_times": {"this_property": ["Our DFT code, r²SCAN+rVV10 single point with electric field gradients (17 atoms, 96 k-points): 20 s on 16 vCPUs (AMD EPYC).", "Our DFT code, r²SCAN+rVV10 single point (17 atoms, 96 k-points): 34 s on 16 vCPUs (AMD EPYC).", "Together these used 14 vCPU-minutes."]}}